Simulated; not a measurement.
{"title": "The residual resistivity of CuAl2 (θ phase) with vacancies on sites of Al, 2.9 for each 100 of all its sites, which is 4% of its Al sites", "composition, at.%": {"Cu": 34.3, "Al": 65.7}, "the perfect crystal": "CuAl2 (θ phase), I4/mcm (140)", "series": ["The residual resistivity of CuAl2 (θ phase) with vacancies on sites of Al", "The residual resistivity of CuAl2 (θ phase) with defects, about 3 for each 100 of all the crystal's sites", "The residual resistivity of aluminides with vacancies on sites of Al, about 3 for each 100 of all the crystal's sites"], "method": "The Kubo–Greenwood formula, summed by our own script on the levels and velocities of plane-wave PAW DFT in VASP 6.6.1, in r²SCAN, PBEsol and LDA, all on structures that PBEsol relaxed at 400 eV on 2×2×2 k-points. Each method has one self-consistent run on each cell, on 8 other inequivalent k-points, at 400 eV, with a Gaussian smearing of 0.1 eV and the PBE PAW datasets Al and Cu. The runs have no spin, and no moments were tried. A periodic cell conducts perfectly by itself, so each one's conductivity, as a mean over directions, was summed with an added scattering rate η of 0.1 to 0.5 eV (a Lorentzian's half width), and fitted to 1/(ρ + aη) + cη. The result is the cells' mean ρ, and the extrapolation is our own. The atoms are at rest, so it leaves out phonons, as well as grain boundaries, surfaces, spin–orbit coupling and localisation beyond the cell.", "structures found by": "Three supercells of different shapes each had 70 Cu and 140 Al sites. In each, 6 random Al atoms were taken out. Each cell was shaken and relaxed on the learned potential PET-MAD, and PBEsol then relaxed its atoms and its cell. The disorder is frozen in, and wasn't annealed. We didn't calculate whether the crystal would hold so much, or would hold it in this form, so a real film may instead have other defects, clusters or a second phase.", "our tests": "We compared about 680 of our results with about 3 defects for each 100 sites, in PBEsol, with the dilute limit by another method and program, which they needn't match exactly. In hosts with ample carriers, about 530 defects with no spin gave a median of 0.99 times that limit, with four fifths between 0.78 and 1.22 times, and all between 0.3 and 2.5. Another 70 weak scatterers, whose limit is under 5 µΩ·cm, gave 0.8 to 2.3 times, and 34 that were run with spin 0.2 to 1.9. In semimetals and other hosts with few carriers, 46 gave 0.1 to 3.3 times. That leaves out the cases that we call unresolved and ten whose guests lay in another place, and no larger amount was compared. The functionals share these errors, so their spread is no bound on them.", "lab check": "This method narrowly passed its lab check on crystals. r²SCAN (or PBEsol, for three with moments) was off by a factor of 1.32 on average, where our limit for passing is 1.35, against the measured residual resistivities of 21 crystals with 2 to 26% of vacancies or solutes. It gave 0.6 to 1.3 times the measured value, but 3.5 times for one nitride whose perfect crystal is unstable. It put in the right order all ten pairs that differ only in amount, and whose measured values differ by over 20%. None had interstitials or exchanged atoms, and none was of NiAl, TiN, Ru, Mo, Rh or Ir.", "results": {"r²SCAN": {"the residual resistivity, in µΩ·cm": 14.0, "the same from each cell alone, µΩ·cm": [15.4, 14.8, 11.9], "the same from η of 0.2 to 0.6 eV, µΩ·cm": 15.1, "the same for the perfect crystal, which should give zero, µΩ·cm": 0.8, "states at the Fermi level, per eV and atom": 0.34, "the perfect crystal's states there": 0.29}, "PBEsol": {"the residual resistivity, in µΩ·cm": 12.8, "the same from each cell alone, µΩ·cm": [13.8, 13.4, 11.3], "the same from η of 0.2 to 0.6 eV, µΩ·cm": 13.8, "the same for the perfect crystal, which should give zero, µΩ·cm": 0.7, "states at the Fermi level, per eV and atom": 0.37, "the perfect crystal's states there": 0.31}, "LDA": {"the residual resistivity, in µΩ·cm": 12.6, "the same from each cell alone, µΩ·cm": [13.5, 13.0, 11.1], "the same from η of 0.2 to 0.6 eV, µΩ·cm": 13.5, "the same for the perfect crystal, which should give zero, µΩ·cm": 0.7, "states at the Fermi level, per eV and atom": 0.37, "the perfect crystal's states there": 0.31}}, "the methods' range, as % of their mean": 11, "the resistivity over the number of defects for each 100 of all the sites, µΩ·cm": {"r²SCAN": 4.9, "PBEsol": 4.5, "LDA": 4.4}, "each element's rough share of the states at the Fermi level within the atoms' spheres, in r²SCAN, %": {"Cu": 56, "Al": 44}, "the relaxed cells, in PBEsol": {"density, g/cm³": 4.45, "the perfect crystal's density, g/cm³": 4.49, "swelling over the perfect crystal with as many sites, % by volume (unsure by 0.5 points or more)": -1.0, "the largest principal strain of any cell against the perfect crystal, at equal volumes, % (unsure by up to 2 points)": 1.2, "rms move of the atoms from their sites, Å": 0.05, "shortest and typical distance from an atom of the first element to the nearest of the second, Å": {"Cu–Cu": [2.36, 2.39], "Cu–Al": [2.48, 2.54], "Al–Al": [2.65, 2.7]}}, "the first cell": {"vectors, Å": [[-11.947, -5.942, 4.726], [-6.047, 12.009, -4.753], [-2.994, -9.034, -11.984]], "atoms, Å": [["Al", -15.95, -6.92, -7.24], ["Al", -15.95, -5.02, -9.63], ["Al", -17.04, -3.9, -7.26], ["Al", -14.09, 0.91, -11.97], ["Al", -12.91, -3.94, -9.65], ["Al", -12.9, -2.08, -12.0], ["Al", -14.07, -0.99, -9.62], ["Al", -5.04, -8.07, -9.58], ["Al", -10.02, -1.05, -12.1], ["Al", -10.01, 0.92, -14.36], ["Al", -11.09, 2.05, -11.96], ["Al", -14.03, -5.03, -7.21], ["Al", -12.91, -9.86, -4.85], ["Al", -12.91, -7.98, -7.22], ["Al", -14.01, -6.89, -4.83], ["Al", -11.01, -2.03, -9.59], ["Al", -9.95, -5.05, -9.57], ["Al", -11.01, -3.96, -7.21], ["Al", -8.13, 0.92, -11.94], ["Al", -6.92, -3.96, -9.59], ["Al", -6.94, -2.08, -11.94], ["Al", -8.09, -0.93, -9.61], ["Al", -8.03, -5.06, -7.2], ["Al", -12.98, 2.03, -9.58], ["Al", -6.96, -8.07, -7.2], ["Al", -8.04, -6.97, -4.82], ["Al", -5.06, -2.05, -9.57], ["Al", -3.97, -6.93, -7.22], ["Al", -3.99, -5.01, -9.46], ["Al", -10.95, -7.96, -4.93], ["Al", -16.04, -1.0, -7.37], ["Al", -16.0, 0.94, -9.57], ["Al", -17.09, 2.11, -7.19], ["Al", -14.1, 0.94, -7.18], ["Al", -12.94, -3.91, -4.83], ["Al", -12.93, -2.05, -7.22], ["Al", -14.05, -0.91, -4.84], ["Al", -11.08, 3.97, -9.57], ["Al", -9.95, -0.94, -7.2], ["Al", -9.98, 0.97, -9.61], ["Al", -11.07, 2.07, -7.2], ["Al", -2.04, -4.95, -7.07], ["Al", -6.98, 2.07, -9.6], ["Al", -18.93, -1.99, -7.25], ["Al", -8.06, 5.09, -9.57], ["Al", -11.03, -2.02, -4.81], ["Al", -9.92, -6.94, -2.45], ["Al", -9.91, -5.04, -4.83], ["Al", -11.01, -3.91, -2.44], ["Al", -8.08, 0.97, -7.18], ["Al", -6.9, -3.94, -4.82], ["Al", -6.9, -2.08, -7.19], ["Al", -8.06, -0.91, -4.8], ["Al", -17.0, -1.98, -4.83], ["Al", -3.98, -0.94, -7.2], ["Al", -15.94, -5.0, -4.85], ["Al", -5.07, 2.05, -7.16], ["Al", -5.04, -2.02, -4.79], ["Al", -9.93, 5.11, -7.18], ["Al", -3.96, -4.96, -4.88], ["Al", -5.02, -3.94, -2.4], ["Al", -14.0, -5.0, -2.43], ["Al", -12.91, -7.99, -2.44], ["Al", -2.04, -0.96, -4.78], ["Al", -17.09, 3.96, -4.79], ["Al", -15.93, -0.92, -2.43], ["Al", -15.96, 0.99, -4.84], ["Al", -17.05, 2.1, -2.43], ["Al", -8.01, -5.03, -2.44], ["Al", -12.98, 2.07, -4.83], ["Al", -12.97, 3.97, -7.19], ["Al", -14.05, 5.08, -4.8], ["Al", -14.04, 1.0, -2.41], ["Al", -12.91, -3.92, -0.05], ["Al", -12.93, -2.02, -2.44], ["Al", -14.03, -0.91, -0.04], ["Al", -11.07, 3.95, -4.8], ["Al", -9.93, -0.92, -2.43], ["Al", -9.97, 0.98, -4.81], ["Al", -11.05, 2.09, -2.41], ["Al", -8.01, 7.04, -7.28], ["Al", -6.98, 2.08, -4.8], ["Al", -6.97, 3.96, -7.19], ["Al", -8.02, 5.03, -4.72], ["Al", -11.02, -2.01, -0.02], ["Al", -15.9, 5.13, -2.4], ["Al", -9.9, -5.01, -0.04], ["Al", -11.0, -3.9, 2.37], ["Al", -8.05, 1.0, -2.41], ["Al", -6.91, -3.94, -0.05], ["Al", -6.94, -2.02, -2.43], ["Al", -8.04, -0.91, -0.01], ["Al", -5.06, 3.94, -4.77], ["Al", -3.96, -0.93, -2.4], ["Al", -3.94, 0.93, -4.8], ["Al", -5.07, 2.08, -2.39], ["Al", -2.04, 0.94, -2.37], ["Al", -7.07, 7.95, -4.64], ["Al", -6.99, 9.94, -7.15], ["Al", -2.05, -0.95, 0.0], ["Al", -13.99, 7.03, -2.39], ["Al", -12.97, 2.08, -0.02], ["Al", -12.94, 3.99, -2.41], ["Al", -17.03, -3.92, -12.0], ["Al", -5.03, -2.02, -0.02], ["Al", -9.85, 5.1, -2.41], ["Al", -9.93, 6.97, -4.79], ["Al", -11.04, 8.07, -2.39], ["Al", -14.04, -5.08, -12.01], ["Al", -12.9, -9.92, -9.63], ["Al", -9.94, 0.99, -0.02], ["Al", -14.04, -6.92, -9.63], ["Al", -6.96, 2.07, -0.03], ["Al", -10.98, -4.01, -12.07], ["Al", -17.09, 3.97, -0.05], ["Al", -3.96, 5.02, -2.39], ["Al", -15.92, 1.01, -0.06], ["Al", -8.11, -1.01, -14.37], ["Al", -10.96, -7.98, -9.49], ["Al", -16.02, -1.02, -11.87], ["Al", -9.9, -11.07, -9.61], ["Al", -11.0, -9.92, -7.22], ["Al", -8.05, -5.09, -11.96], ["Al", -6.94, -9.98, -9.61], ["Al", -3.95, 0.95, 0.02], ["Al", -8.08, -6.97, -9.59], ["Al", -17.02, -8.02, -9.62], ["Al", -3.94, -6.99, -11.96], ["Al", -12.9, -2.0, 2.36], ["Al", -5.03, -4.0, -11.96], ["Al", -14.01, -10.99, -7.23], ["Al", -18.93, -3.91, -9.62], ["Al", -18.92, -2.01, -11.97], ["Al", -14.02, -12.89, -4.85], ["Cu", -18.01, -5.96, -8.44], ["Cu", -6.04, 0.0, -10.77], ["Cu", -14.96, -3.04, -10.81], ["Cu", -14.96, -3.02, -8.43], ["Cu", -12.04, 0.0, -13.18], ["Cu", -12.02, -0.02, -10.8], ["Cu", -14.95, -8.95, -6.02], ["Cu", -14.95, -8.91, -3.63], ["Cu", -12.0, -5.95, -8.41], ["Cu", -11.98, -5.94, -6.03], ["Cu", -8.99, -3.02, -10.79], ["Cu", -8.97, -3.0, -8.4], ["Cu", -8.95, -9.06, -6.02], ["Cu", -15.03, 3.0, -8.39], ["Cu", -6.04, -6.04, -8.38], ["Cu", -6.01, -6.01, -6.01], ["Cu", -18.08, 0.1, -8.4], ["Cu", -17.98, 0.04, -6.03], ["Cu", -14.99, -2.95, -6.05], ["Cu", -14.97, -2.96, -3.65], ["Cu", -12.02, 0.0, -8.4], ["Cu", -12.01, 0.02, -6.01], ["Cu", -9.04, 3.04, -10.78], ["Cu", -9.02, 3.03, -8.39], ["Cu", -11.96, -5.96, -3.64], ["Cu", -11.94, -5.96, -1.24], ["Cu", -8.97, -2.98, -6.01], ["Cu", -8.97, -2.98, -3.63], ["Cu", -6.05, 0.01, -8.38], ["Cu", -6.02, 0.01, -5.99], ["Cu", -5.96, -5.99, -3.63], ["Cu", -12.0, 6.02, -5.99], ["Cu", -3.02, -2.93, -5.98], ["Cu", -3.02, -2.96, -3.6], ["Cu", -6.0, 5.98, -8.36], ["Cu", -6.04, 6.0, -5.96], ["Cu", -15.03, 3.04, -6.0], ["Cu", -15.0, 3.05, -3.61], ["Cu", -14.97, -2.96, -1.24], ["Cu", -3.0, 2.97, -3.57], ["Cu", -12.01, 0.03, -3.62], ["Cu", -11.98, 0.03, -1.23], ["Cu", -9.02, 3.04, -6.0], ["Cu", -9.02, 3.02, -3.6], ["Cu", -11.93, -5.96, 1.15], ["Cu", -11.93, -5.95, 3.54], ["Cu", -8.97, -2.97, -1.23], ["Cu", -8.96, -2.97, 1.17], ["Cu", -6.01, 0.04, -3.61], ["Cu", -6.0, 0.02, -1.21], ["Cu", -9.03, 9.02, -5.96], ["Cu", -9.06, 9.03, -3.57], ["Cu", -15.0, 3.07, -1.22], ["Cu", -18.02, -5.97, -10.82], ["Cu", -11.97, 6.02, -3.6], ["Cu", -11.95, 6.02, -1.21], ["Cu", -11.99, 0.04, 1.17], ["Cu", -14.96, -8.96, -8.42], ["Cu", -9.0, 3.02, -1.22], ["Cu", -11.98, -6.01, -10.81], ["Cu", -5.97, 5.96, -3.57], ["Cu", -8.93, -3.06, -13.18], ["Cu", -11.95, -11.97, -8.41], ["Cu", -12.0, -11.94, -6.03], ["Cu", -9.0, -9.01, -10.79], ["Cu", -8.96, -9.04, -8.4], ["Cu", -3.0, 2.99, -1.17], ["Cu", -5.99, -6.03, -10.77], ["Cu", -9.03, 2.96, -15.53], ["Cu", -9.04, 2.99, -13.15]]}, "run_times": ["relaxations with the learned potential PET-MAD, and not DFT, 4 runs (204 to 210 atoms): 29 to 50 s each on 4 vCPUs (AMD EPYC).", "PBEsol relaxation, in VASP, 4 runs (204 to 210 atoms): 405 to 3,356 s each on 32 vCPUs (AMD EPYC, Intel Xeon).", "r²SCAN single point with optical matrix elements, in VASP, 6 runs (204 to 210 atoms): 1,344 to 3,462 s each on 32 vCPUs (AMD EPYC, Intel Xeon).", "PBEsol single point with optical matrix elements, in VASP, 6 runs (204 to 210 atoms): 1,406 to 2,087 s each on 32 vCPUs (AMD EPYC, Intel Xeon).", "LDA single point with optical matrix elements, in VASP, 6 runs (204 to 210 atoms): 1,164 to 1,854 s each on 32 vCPUs (AMD EPYC, Intel Xeon)."]}